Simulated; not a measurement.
{"formula": "LaBe3P3", "space_group": "Pnma", "property": "optical response and colour of a metal", "method": {"name": "r²SCAN", "program": "dft", "known_error": "In our tests on 21 metals, its reflectance near 633 nm missed the measured one by 4 percentage points in the median, but by 19 to 28 in copper, TiN and AuAl₂, and in an earlier test by 38 in VN."}, "notes": ["The spectrum is that of independent particles, without local fields or spin–orbit coupling. The free electrons' damping isn't calculated, but taken as 0.1 eV. The transitions between bands are smeared by 0.1 eV, and their lifetimes, which would smooth peaks and dips, are left out.", "A reflectance is a flat surface's at normal incidence, and the colour is that of its mirror reflection in daylight. They and ε are means over polarisations. The film is free-standing and has that mean ε, and the sunlight is AM1.5G. The sphere is far smaller than the wavelength, and a value for a range is a mean over photon energy.", "r²SCAN misplaces the f levels of La, so the transitions from or to them are unreliable."], "caution": "Some of these results are doubtful; see the notes after them.", "structure": {"cell": {"a": 11.456, "b": 3.734, "c": 10.706}, "sites": [["La", "4c", 0.1622, 0.25, 0.061], ["Be", "4c", 0.0512, 0.25, 0.7567], ["Be", "4c", 0.2067, 0.25, 0.3559], ["Be", "4c", 0.4364, 0.25, 0.9621], ["P", "4c", 0.1265, 0.25, 0.557], ["P", "4c", 0.361, 0.25, 0.7762], ["P", "4c", 0.4007, 0.25, 0.3565]], "relaxed_in": "r²SCAN", "starting_structure": "a guess, made by putting other elements into another crystal's structure, and relaxing or resizing it with learned potentials"}, "values": {"unscreened_plasma_energy_of_free_electrons_eV": null, "polarisation_of_plasmon_and_onset": "none, as they are those of the mean ε", "lowest_plasmon_eV": null, "interband_onset_eV": null, "reflectance_percent": {"450 nm": 42, "550 nm": 38, "633 nm": 36, "650 nm": 35}, "permittivity_at_633_nm": {"ε1": 15, "ε2": 3.3}, "interband_ε2": {"0.5 eV": 2.7, "0.75 eV": 2.6, "1 eV": 2.1, "1.25 eV": 1.9, "1.5 eV": 3.1, "2 eV": 3.5, "3 eV": 13, "5 eV": 13}, "colour_CIELAB": {"L*": 68, "a*": 0, "b*": -5, "C*": 5}, "sunlight_absorbed_by_an_opaque_piece_percent": 64, "daylight_through_a_10_nm_film_percent": 44, "width_of_hyperbolic_range_eV": 0.0, "absorption_of_a_small_sphere_in_water_um2_per_um3": {"400 to 700 nm": 4.6, "700 to 1350 nm": 1.2}, "mean_interband_ε2_from_800_to_2500_nm": 2.4}, "ground_state": {"method": "r²SCAN", "program": "dft", "energy_above_hull_meV_per_atom": 0, "magnetic_order": "none"}, "notes_on_the_results": {"notes": ["In this method it is a semimetal, whose few free carriers depend on how the Fermi level is smeared. Their plasma energy comes out about 0.4 eV (0.3 along a, 0.5 along b and 0.5 along c), which is too rough to count as a value, and the plasmon gets none either.", "Up to 8 eV, the mean ε₂ of the transitions between bands has local peaks of 2.8 at 0.6 eV and 15 at 3.9 eV. It is already over 1 at 0.3 eV, the lowest energy that is looked at, so no onset is given.", "The absorption of a small sphere of it in water has no strong, clear peak between 0.5 and 5 eV, but rises to 34 μm² per μm³ by 5 eV. The sphere's plasmon needs ε₁ near −3.5 and a small ε₂.", "From 5.39 eV to 6.10 eV, ε₁ is negative for one polarisation and positive for another. But to count as hyperbolic it has to be larger in size than ε₂ in both, and no such range is 0.05 eV wide. Within that stretch it comes nearest at 5.88 eV, where ε is −0.16 + 10i along a, 0.87 + 12i along b and −0.96 + 13i along c.", "The remaining notes are on the crystal's structure and ground state.", "The ground state's bands, in r²SCAN, touch or overlap only slightly, and that functional can close a real gap."]}, "run_times": {"this_property": ["r²SCAN single point with independent-particle optics (28 atoms, 144 k-points, 72-point k-mesh for the optics, 249 bands, k·p interpolation between the k-points): 54 s on 16 vCPUs (AMD EPYC)."]}}